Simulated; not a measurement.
{"series": "added HF, on a rearranged form of fluorinated α-Al₂O₃(1-102), with terminal F and bridging F", "what_changes": "the coverage", "about": "These values are gathered from the members' own records, and the series may have further members that aren't given here. A pair of members is compared in the methods that have both. The methods disagree on it if two put it in opposite orders, each by more than any stated margin, and it's otherwise too close to tell if one is within that margin. Signs are counted likewise. A percentage is null where the mean size is within the margin. Agreement between methods doesn't show that they're right.", "quantities": [{"quantity": "the mean energy of HF(g) → HF(surface, split or whole), in eV"}, {"quantity": "the rise of the vacuum level over the slab's inside, in eV", "methods_and_checks": ["r²SCAN+rVV10, on the lowest structures that a search on learned potentials and DFT's relaxations found. A mean or a change counts from the starting surface. RPBE, rev-vdW-DF2 and HSE06 are single points on the r²SCAN+rVV10 structures and lattice, and of those only rev-vdW-DF2 has dispersion. The cell keeps the untreated lattice, so a modified layer can be strained. Energies have no zero-point, thermal or spin–orbit terms, and none is a barrier. These values haven't been checked against measurements. The starting surface is a rearranged form, which a search with nothing added found below the surface as it was first made. A rebuilt layer's shift of levels depends on the structure that its search ended in, which all the methods share. In 76 such layers a second search moved it by a mean 22% (0.24 eV) in r²SCAN+rVV10, and by up to 2 eV, with a change of sign. It moved 78 plain overlayers' shifts by a mean 4%, and seven of those by 0.05 to 0.5 eV."], "members": [{"member": "0.8 per nm², or 1/5 for each (1×1) cell of the unreconstructed face", "RPBE": 1.78, "rev-vdW-DF2": 1.76, "HSE06": 1.85}, {"member": "1.6 per nm², or 2/5 for each (1×1) cell of the unreconstructed face", "r²SCAN+rVV10": 0.67, "RPBE": 0.67, "rev-vdW-DF2": 0.65, "HSE06": 0.68}, {"member": "3.3 per nm², or 4/5 for each (1×1) cell of the unreconstructed face", "r²SCAN+rVV10": 0.77, "RPBE": 0.76, "rev-vdW-DF2": 0.75, "HSE06": 0.78}, {"member": "4.9 per nm², or 6/5 for each (1×1) cell of the unreconstructed face", "r²SCAN+rVV10": 0.0, "RPBE": 0.01, "rev-vdW-DF2": 0.0, "HSE06": 0.0}, {"member": "6.6 per nm², or 8/5 for each (1×1) cell of the unreconstructed face", "r²SCAN+rVV10": -0.43, "RPBE": -0.41, "rev-vdW-DF2": -0.43, "HSE06": -0.43}]}, {"quantity": "the energy to take off AlF₃(g), in eV", "methods_and_checks": ["r²SCAN+rVV10. Each value is one local removal from the lowest structure that a search found, with ligands from within 5 Å. What stays behind was only relaxed, so a value is an upper bound, and can jump by several eV between members with the atom that was within reach and how well its hole heals. All the methods share those structures, so their agreement doesn't make such a jump a trend in etching. None has been checked against a measurement. RPBE, rev-vdW-DF2 and HSE06 are single points on the r²SCAN+rVV10 structures and lattice, and of those only rev-vdW-DF2 has dispersion. The cell keeps the untreated lattice, so a modified layer can be strained. Energies have no zero-point, thermal or spin–orbit terms, and none is a barrier."], "members": [{"member": "0.8 per nm², or 1/5 for each (1×1) cell of the unreconstructed face", "note": "Bonds cut: 2 Al–F. It had 3 of its 3 ligands already.", "RPBE": 2.12, "rev-vdW-DF2": 2.94, "HSE06": 2.83}, {"member": "1.6 per nm², or 2/5 for each (1×1) cell of the unreconstructed face", "note": "Bonds cut: 2 Al–F. It had 3 of its 3 ligands already.", "r²SCAN+rVV10": 3.15, "RPBE": 2.02, "rev-vdW-DF2": 2.73, "HSE06": 2.6}, {"member": "3.3 per nm², or 4/5 for each (1×1) cell of the unreconstructed face", "note": "Bonds cut: 2 Al–F. It had 3 of its 3 ligands already.", "r²SCAN+rVV10": 2.91, "RPBE": 1.58, "rev-vdW-DF2": 2.45, "HSE06": 2.28}, {"member": "4.9 per nm², or 6/5 for each (1×1) cell of the unreconstructed face", "note": "Bonds cut: 1 Al–O and 3 Al–F. It had 3 of its 3 ligands already. With the rest in its lowest known form it would be 3.18 eV in r²SCAN+rVV10.", "r²SCAN+rVV10": 3.33, "RPBE": 1.98, "rev-vdW-DF2": 2.79, "HSE06": 2.69}, {"member": "6.6 per nm², or 8/5 for each (1×1) cell of the unreconstructed face", "note": "Bonds cut: 1 Al–O and 3 Al–F. It had 3 of its 3 ligands already.", "r²SCAN+rVV10": 3.57, "RPBE": 2.11, "rev-vdW-DF2": 3.03, "HSE06": 2.92}]}, {"quantity": "the energy to take off H₂O(g), in eV", "methods_and_checks": ["r²SCAN+rVV10. Each value is one local removal from the lowest structure that a search found, with ligands from within 5 Å. What stays behind was only relaxed, so a value is an upper bound, and can jump by several eV between members with the atom that was within reach and how well its hole heals. All the methods share those structures, so their agreement doesn't make such a jump a trend in etching. None has been checked against a measurement. RPBE, rev-vdW-DF2 and HSE06 are single points on the r²SCAN+rVV10 structures and lattice, and of those only rev-vdW-DF2 has dispersion. The cell keeps the untreated lattice, so a modified layer can be strained. Energies have no zero-point, thermal or spin–orbit terms, and none is a barrier."], "members": [{"member": "1.6 per nm², or 2/5 for each (1×1) cell of the unreconstructed face", "note": "Bonds cut: 2 Al–O and 1 O–H. It had 1 of its 2 ligands, and took 1 from other atoms. With the rest in its lowest known form it would be 1.37 eV in r²SCAN+rVV10.", "r²SCAN+rVV10": 3.63, "RPBE": 2.42, "rev-vdW-DF2": 3.26, "HSE06": 3.15}, {"member": "3.3 per nm², or 4/5 for each (1×1) cell of the unreconstructed face", "note": "Bonds cut: 2 Al–O and 2 F–H. It had 1 of its 2 ligands, and took 1 from other atoms.", "r²SCAN+rVV10": 2.99, "RPBE": 1.94, "rev-vdW-DF2": 2.67, "HSE06": 2.64}, {"member": "4.9 per nm², or 6/5 for each (1×1) cell of the unreconstructed face", "note": "Bonds cut: 1 Al–O. It had 2 of its 2 ligands already.", "r²SCAN+rVV10": 1.57, "RPBE": 0.97, "rev-vdW-DF2": 1.39, "HSE06": 1.34}, {"member": "6.6 per nm², or 8/5 for each (1×1) cell of the unreconstructed face", "note": "Bonds cut: 1 Al–O. It had 2 of its 2 ligands already. With the rest in its lowest known form it would be 1.31 eV in r²SCAN+rVV10.", "r²SCAN+rVV10": 1.49, "RPBE": 0.87, "rev-vdW-DF2": 1.31, "HSE06": 1.25}], "agreement": {"margin": 0.03, "all methods": {"on_each_member's_sign": {"agree": 4, "disagree": 0}, "on_each_pair's_order": {"agree": 6, "disagree": 0}}, "RPBE against r²SCAN+rVV10": {"on_each_member's_sign": {"agree": 4, "disagree": 0}, "on_each_pair's_order": {"agree": 6, "disagree": 0}, "mean_difference": -0.87, "mean_absolute_difference_as_percent_of_the_mean_size": 36.0, "mean_absolute_difference_in_changes_between_members_as_percent_of_their_mean_size": 28.8}, "rev-vdW-DF2 against r²SCAN+rVV10": {"on_each_member's_sign": {"agree": 4, "disagree": 0}, "on_each_pair's_order": {"agree": 6, "disagree": 0}, "mean_difference": -0.263, "mean_absolute_difference_as_percent_of_the_mean_size": 10.8, "mean_absolute_difference_in_changes_between_members_as_percent_of_their_mean_size": 9.1}, "HSE06 against r²SCAN+rVV10": {"on_each_member's_sign": {"agree": 4, "disagree": 0}, "on_each_pair's_order": {"agree": 6, "disagree": 0}, "mean_difference": -0.325, "mean_absolute_difference_as_percent_of_the_mean_size": 13.4, "mean_absolute_difference_in_changes_between_members_as_percent_of_their_mean_size": 11.0}}}]}